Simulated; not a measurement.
{"formula": "Sc4PdZnAl2", "space_group": "R-3m", "property": "optical response and colour of a metal", "method": {"name": "r²SCAN", "program": "dft", "known_error": "In our tests on 21 metals, its reflectance near 633 nm missed the measured one by 4 percentage points in the median, but by 19 to 28 in copper, TiN and AuAl₂, and in an earlier test by 38 in VN."}, "notes": ["The spectrum is that of independent particles, without local fields or spin–orbit coupling. The free electrons' damping isn't calculated, but taken as 0.1 eV. The transitions between bands are smeared by 0.1 eV, and their lifetimes, which would smooth peaks and dips, are left out.", "A reflectance is a flat surface's at normal incidence, and the colour is that of its mirror reflection in daylight. They and ε are means over polarisations. The film is free-standing and has that mean ε, and the sunlight is AM1.5G. The sphere is far smaller than the wavelength, and a value for a range is a mean over photon energy.", "The lowest plasmon is taken as the first energy at which ε₁ rises through zero with an ε₂ under 2, or under 5 if that zero is sharp. The strongest peak of energy loss can lie far higher. Over 8 eV ε₁ often grazes zero, so the plasmon can be many eV wide, and another zero could have counted. Its energy hasn't been tested against measurement."], "structure": {"cell": {"a": 4.75, "c": 23.229}, "sites": [["Sc", "6c", 0, 0, 0.1242], ["Sc", "6c", 0, 0, 0.3744], ["Pd", "3a", 0, 0, 0], ["Zn", "3b", 0, 0, 0.5], ["Al", "6c", 0, 0, 0.2491]], "relaxed_in": "r²SCAN", "starting_structure": "a calculated one from the Alexandria database"}, "values": {"unscreened_plasma_energy_of_free_electrons_eV": 3.26, "least_unscreened_plasma_energy_over_polarisations_eV": 3.2, "polarisation_of_plasmon_and_onset": "none, as they are those of the mean ε", "lowest_plasmon_eV": 13.71, "interband_onset_eV": null, "reflectance_percent": {"450 nm": 44, "550 nm": 48, "633 nm": 50, "650 nm": 51}, "permittivity_at_633_nm": {"ε1": 0.41, "ε2": 17}, "interband_ε2": {"0.5 eV": 57, "0.75 eV": 26, "1 eV": 18, "1.25 eV": 19, "1.5 eV": 19, "2 eV": 16, "3 eV": 11, "5 eV": 9.0}, "colour_CIELAB": {"L*": 75, "a*": 0, "b*": 5, "C*": 5}, "sunlight_absorbed_by_an_opaque_piece_percent": 48, "daylight_through_a_10_nm_film_percent": 30, "width_of_hyperbolic_range_eV": 0.0, "absorption_of_a_small_sphere_in_water_um2_per_um3": {"400 to 700 nm": 18, "700 to 1350 nm": 6.9}, "mean_interband_ε2_from_800_to_2500_nm": 24}, "ground_state": {"method": "r²SCAN", "program": "dft", "energy_above_hull_meV_per_atom": 35, "magnetic_order": "none"}, "notes_on_the_results": {"notes": ["The free electrons' plasma energy is 3.26 eV (3.3 across c and 3.2 along c). The mean ε₁ first rises through zero at 1.10 eV, but with an ε₂ of 18 that is too damped to count as a plasmon. The lowest zero that is sharp, or has little loss, is the plasmon at 13.71 eV.", "The mean ε₂ of the transitions between bands is already over 1 at 0.3 eV, the lowest energy that is looked at, so no onset is given. A clear window, in which it stays under 1 just above the plasmon, is looked for only where the plasmon lies under 5 eV.", "The absorption of a small sphere of it in water has no strong, clear peak between 0.5 and 5 eV, but rises to 55 μm² per μm³ by 5 eV. The sphere's plasmon needs ε₁ near −3.5 and a small ε₂.", "From 2.37 eV to 2.71 eV, ε₁ is negative for one polarisation and positive for another, and that is the widest of several such stretches. But to count as hyperbolic it has to be larger in size than ε₂ in both, and no such range is 0.05 eV wide. Within that stretch it comes nearest at 2.58 eV, where ε is 0.42 + 12i across c and −0.42 + 13i along c."]}, "run_times": {"this_property": ["r²SCAN single point with independent-particle optics (8 atoms, 500 k-points, 111 bands, k·p interpolation between the k-points): 58 s on 4 vCPUs (AMD EPYC)."]}}